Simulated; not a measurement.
{"formula": "ThOSe", "space_group": "P4/nmm", "property": "point defect", "of": {"defect": "interstitial O"}, "method": {"name": "r²SCAN supercell at one k-point, searched from several starting structures in PBEsol, corrected for its size, and set against HSE06's band edges", "program": "VASP 6.6.1, with our DFT code for the band edges and the permittivity, and pydefect 0.10.1 for the correction"}, "notes": ["Charges from 0 to −2 were calculated, in a supercell of 48 atoms whose images lie 10.7 Å apart. There, at one mean-value k-point, away from Γ, VASP relaxed nine defect structures with PBEsol, and then, with r²SCAN, the best at each charge that the defect held. A relaxation stops, often at its first step in the second functional, once it is predicted to gain under 4 meV more in the first or 8 meV in the second, and that gain is counted. One that runs out of steps may have up to 50 meV left. The size correction (after Kumagai and Oba) uses a static permittivity of 22 to 26 by axis.", "O₂ is taken as no richer than at 1000 K and 1 bar, and all else is at 0 K.", "The remaining notes are on the crystal's structure and ground state.", "The gap in r²SCAN is typically 20 to 30% too narrow, by our tests.", "With spin–orbit coupling a gap in r²SCAN is usually too narrow, so it needn't be nearer the real one than the gap without."], "caution": "Some of these results are doubtful; see the notes after them.", "values": {"host_band_gap_eV": 1.61, "stable_charges": [0, -2], "further_charges_may_be_stable": true, "transition_levels": [{"charges": "0/-2", "above_valence_band_eV": 1.58, "below_conduction_band_eV": 0.03}], "formation_energy_with_fermi_level_at_valence_band_top_eV": {"0": 2.24, "-1": 4.17, "-2": 5.41}, "formation_energy_with_fermi_level_in_mid_gap_eV": 2.24, "growth_for_these_energies": {"favours_the_defect": "most", "chemical_potentials_from_elements_at_0_K_eV": {"O": -2.91}, "in_equilibrium_with": ["elemental Se", "solid ThO₂ from the Materials Project"]}, "opposite_growth": {"chemical_potentials_from_elements_at_0_K_eV": {"O": -6.24}, "in_equilibrium_with": ["solid ThSe from the Materials Project"], "adds_to_formation_energy_eV": 3.33}, "capture_of_a_carrier": {"charge_before": -2, "captures": "hole", "zero_phonon_line_eV": 1.24, "relaxation_energy_eV": 0.47, "mean_phonon_energy_meV": 29, "huang_rhys_factor": 16.0, "classical_barrier_to_nonradiative_capture_eV": 0.31, "emission_peak_if_radiative_eV": 0.76, "emission_width_at_300_K_eV": 0.39}}, "structure": {"origin_choice": 2, "cell": {"a": 4.038, "c": 7.071}, "sites": [["Th", "2c", 0.25, 0.25, 0.1876], ["O", "2a", 0.75, 0.25, 0], ["Se", "2c", 0.25, 0.25, 0.6384]], "relaxed_in": "r²SCAN", "starting_structure": "a measured one from the Crystallography Open Database"}, "ground_state": {"method": "r²SCAN", "program": "our DFT code", "energy_above_hull_meV_per_atom": 0, "magnetic_order": "none"}, "notes_on_the_results": {"notes": ["Aligned by the mean electrostatic potential, HSE06's valence-band top lies 0.28 eV below r²SCAN's, and its conduction-band bottom 0.09 eV above r²SCAN's, whose gap is 1.24 eV with the supercell's settings. These values leave out spin–orbit coupling, which narrows the ground state's gap by 0.20 eV. Unless it is said below, a deep level stays put while those edges move, so its depth changes by that edge's shift.", "The level (0/−2) takes more than one electron at once (negative U), and there the charge −1 lies 0.34 eV higher.", "At a charge of −2, it has 2 Th at 2.10 Å, 1 O at 2.50 Å and 2 Se at 2.54 Å. At a charge of 0, it has 1 Se at 1.86 Å and 1 Th at 2.24 Å, and one Se atom has moved 0.7 Å away from it.", "From its element at 0 K, whatever else that would form, it costs 2.91 eV less.", "At a charge of −2 the defect can capture a hole from the valence-band top, which frees 1.24 eV. The atoms then move, by 2.5 amu^½ Å in mass-weighted distance, and give 0.47 eV to phonons, so the emission peaks at 0.76 eV. Of that relaxation, 0.15 eV is the correction for the cell's size, mostly for the ions' polarisation beyond it. The motion and its forces are only those within the cell. By the forces that set off that motion, the phonons' mean energy is 29 meV, and so the Huang–Rhys factor is 16. That makes the band 0.28 eV wide at half its height in the cold, and 0.39 eV at 300 K. The two states' parabolas cross 0.31 eV up, which is the classical barrier to capture without light. Any error in HSE06's gap passes into these energies. This capture is at the level (−1/−2), 1.24 eV above the valence-band top and 0.37 eV below the conduction-band bottom. That isn't among the levels above, since the state at a charge of −1 misses being stable by 0.34 eV where it comes nearest. In that state, with one unpaired electron and 74% of the atoms' spin on one O and two Se, it has 2 Th at 2.18 Å, 2 Se at 2.39 Å and 1 O at 2.53 Å. Stiff modes rule the phonons' mean energy, so the Huang–Rhys factor is a lower bound. In our tests in GaN, this method's emission peaks were 0.15 to 0.9 eV too low.", "Much of the conduction-band bottom lies on Th, whose 5f levels r²SCAN misplaces, so the defect's levels are less sure than usual. No run was made at a positive charge, since the search stops where PBEsol shows no level of the defect's own for more holes, so such a state isn't ruled out. That near the conduction-band bottom, and at so high a charge, (0/−2) may not lie in the gap at all, given the error of the correction for the cell's size.", "The level (0/−2) lies inside r²SCAN's own conduction band, and would leave the gap if it moved with that edge to HSE06's. Each charge's spin was chosen at a k-point that splits degenerate levels, and in PBEsol unless another came close there, so a higher one may be the true one. Only its likeliest places were calculated, so a lower one may have been missed. Only the nearest neighbours are listed, so longer bonds may be left out."], "on_the_method": {"known_error": "This sort of defect wasn't checked systematically, but donors' levels deeper than 0.1 eV were 0.4 eV from measured ones on average, and anion vacancies' 0.6 eV; formation energies were 0.5 eV off for Schottky and Frenkel pairs, nearly all in halides, and a like calculation of neutral oxygen vacancies was 0.8 eV off."}}, "run_times": {"this_property": ["Our DFT code, r²SCAN single point (6 atoms, 72 k-points): 6 s on 4 vCPUs (AMD EPYC).", "Our DFT code, HSE06 single point (6 atoms, 128 k-points): 35 s on 16 vCPUs (AMD EPYC).", "Our DFT code, r²SCAN single point with band energies (6 atoms, 144 k-points, bands at 4 k-points): 7 s on 4 vCPUs (AMD EPYC).", "Our DFT code, r²SCAN DFPT Γ-point phonons, permittivity and Born charges with their ground state (6 atoms, 192 k-points, further k-points of its own for the field's response): 34 s on 16 vCPUs (AMD EPYC).", "pydefect, finite-size charge corrections, 8 runs: 2 to 3 s each on 4 vCPUs (AMD EPYC), summing to 19 s.", "Its runs, timed or not, include those on the perfect crystal, and any on an element, but not those behind its hull of competing phases."]}}